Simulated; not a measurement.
{"formula": "CsRbPb2Bi2", "space_group": "Imm2", "property": "Bader charges", "method": {"name": "r²SCAN+rVV10, with Bader's analysis of the density", "program": "our DFT code", "known_error": "In our tests on over 100 crystals, our DFT code's and VASP's mean charges of an element differed by 0.01 e in the median, and by about 0.3 e at most, in perchlorates, where our DFT code's match a calculation with all the electrons."}, "notes": ["A Bader charge is not an oxidation state: in a salt it's usually smaller, and in an alloy it also counts how the atoms share the space.", "Our own script averages the atoms' charges, and gives any maximum of the density on a bond between two like atoms of a non-metal or metalloid to those atoms.", "The values leave out spin–orbit coupling.", "The remaining notes are on the crystal's structure and ground state.", "The ground state's two gaps alone don't show whether spin–orbit coupling has inverted the bands.", "Without spin–orbit coupling, the gap in r²SCAN+rVV10 of a compound of Pb, Bi or Po can be far wider than the real one, as it is in PbTe and Bi₂Te₃."], "structure": {"cell": {"a": 6.875, "b": 7.114, "c": 9.912}, "sites": [["Cs", "2a", 0, 0, 0], ["Rb", "2b", 0, 0.5, 0.2546], ["Pb", "4d", 0, 0.2207, 0.6087], ["Bi", "4c", 0.2219, 0, 0.3845]], "relaxed_in": "r²SCAN+rVV10", "starting_structure": "a calculated one, made by putting other elements into a structure from the Materials Project or the Crystallography Open Database and relaxing it with the learned potential PET-OMat"}, "values": {"mean_charges_e": {"Cs": 0.68, "Rb": 0.74, "Pb": -0.21, "Bi": -0.51}, "mean_basin_volumes_Å3": {"Cs": 40.0, "Rb": 30.9, "Pb": 40.9, "Bi": 44.8}}, "ground_state": {"method": "r²SCAN+rVV10", "program": "our DFT code", "energy_above_hull_meV_per_atom": 12, "magnetic_order": "none"}, "run_times": {"this_property": ["Our DFT code, r²SCAN+rVV10 single point with Bader charges (6 atoms, 384 k-points): 47 s on 4 vCPUs (Intel Xeon)."]}}